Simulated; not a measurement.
{"formula": "CoSbS3", "space_group": "Pnma", "property": "point defect", "of": {"defect": "Sb on Co's site"}, "method": {"name": "r²SCAN supercell at one k-point, searched from several starting structures in PBEsol, corrected for its size, and set against HSE06's band edges", "program": "VASP 6.6.1, with our DFT code for the band edges and the permittivity, and pydefect 0.10.1 for the correction"}, "notes": ["Charges from +2 to −2 were calculated, in a supercell of 80 atoms whose images lie 11.1 Å apart. There, at one mean-value k-point, away from Γ, VASP relaxed 18 defect structures with PBEsol, and then, with r²SCAN, the best at each charge that the defect held. A relaxation stops, often at its first step in the second functional, once it is predicted to gain under 4 meV more in the first or 8 meV in the second, and that gain is counted. One that runs out of steps may have up to 50 meV left. The size correction (after Kumagai and Oba) uses a static permittivity of 19 to 62 by axis.", "Only the nearest neighbours are listed, so longer bonds may be left out. HSE06 may make the gap of a non-magnetic compound of Co far too wide, as it does pyrite's by over 1 eV, so levels may lie nearer one edge or both than is given. The edges' error also passes into the formation energies of charged states, and of those with a shallow or localised carrier."], "caution": "Some of these results are doubtful; see the notes after them.", "values": {"host_band_gap_eV": 1.05, "stable_charges": [2, 1, 0], "further_charges_may_be_stable": true, "transition_levels": [{"charges": "+2/+1", "above_valence_band_eV": 0.59, "below_conduction_band_eV": 0.47}, {"charges": "+1/0", "above_valence_band_eV": null, "below_conduction_band_eV": null}], "formation_energy_with_fermi_level_at_valence_band_top_eV": {"+2": -0.4, "+1": 0.2, "0": null}, "formation_energy_with_fermi_level_in_mid_gap_eV": 0.66, "growth_for_these_energies": {"favours_the_defect": "most", "chemical_potentials_from_elements_at_0_K_eV": {"Sb": -0.49, "Co": -1.02}, "in_equilibrium_with": ["the phases into which the crystal would decompose, in its place", "solid CoS₂ from the Materials Project", "solid Co₃S₄ from the Materials Project", "solid Sb₂S₃ from the Materials Project"]}, "unpaired_electrons": {"+2": 0, "+1": 1}, "capture_of_a_carrier": {"charge_before": 1, "captures": "hole", "zero_phonon_line_eV": 0.59, "relaxation_energy_eV": 0.16, "mean_phonon_energy_meV": 29, "huang_rhys_factor": 5.3, "classical_barrier_to_nonradiative_capture_eV": 0.3, "emission_peak_if_radiative_eV": 0.43, "emission_width_at_300_K_eV": 0.22}}, "structure": {"cell": {"a": 8.502, "b": 3.537, "c": 12.551}, "sites": [["Co", "4c", 0.1565, 0.25, 0.0463], ["Sb", "4c", 0.0191, 0.25, 0.6653], ["S", "4c", 0.1831, 0.25, 0.4925], ["S", "4c", 0.2813, 0.25, 0.2067], ["S", "4c", 0.4991, 0.25, 0.5969]], "relaxed_in": "r²SCAN", "starting_structure": "a calculated one from the Alexandria database"}, "ground_state": {"method": "r²SCAN", "program": "our DFT code", "energy_above_hull_meV_per_atom": 36, "magnetic_order": "none"}, "notes_on_the_results": {"notes": ["Aligned by the mean electrostatic potential, HSE06's valence-band top lies 0.39 eV below r²SCAN's, and its conduction-band bottom 0.20 eV above r²SCAN's, whose gap is 0.46 eV with the supercell's settings. These values leave out spin–orbit coupling, which hardly changes the ground state's gap. Unless it is said below, a deep level stays put while those edges move, so its depth changes by that edge's shift.", "The level (+1/0) isn't given: a further electron may well be held like the one before it, but this method can't show how deeply. It isn't known whether the defect can turn negative.", "At a charge of +2, it has 6 S at 2.48 to 2.58 Å, where Co had 6 S at 2.24 to 2.33 Å. At a charge of +1, with one unpaired electron and 39% of the atoms' spin on three Co and one Sb, it has 6 S at 2.49 to 2.65 Å, where Co had 6 S at 2.24 to 2.33 Å.", "These energies put the crystal 36 meV per atom above its competing phases of other formulas, so it is taken as level with them, which narrows the chemical potentials' range or fixes them.", "At a charge of +1 the defect can capture a hole from the valence-band top, which frees 0.59 eV. The atoms then move, by 1.5 amu^½ Å in mass-weighted distance, and give 0.16 eV to phonons, so the emission peaks at 0.43 eV. Of that relaxation, 0.06 eV is the correction for the cell's size, mostly for the ions' polarisation beyond it. The motion and its forces are only those within the cell. By the forces that set off that motion, the phonons' mean energy is 29 meV, and so the Huang–Rhys factor is 5.3. That makes the band 0.16 eV wide at half its height in the cold, and 0.22 eV at 300 K. The two states' parabolas cross 0.30 eV up, which is the classical barrier to capture without light. Any error in HSE06's gap passes into these energies. Stiff modes rule the phonons' mean energy, so the Huang–Rhys factor is a lower bound. In our tests in GaN, this method's emission peaks were 0.15 to 0.9 eV too low.", "These further numbers aren't settled. A state at a charge of −1 isn't counted, since a carrier is too loosely held for this method to be trusted on its energy. If it is counted, then by r²SCAN's own states, at +2, +1, 0 and −1, (+1/−1) lies 0.11 eV below the conduction-band bottom, and (+1/0) lies 0.01 eV inside the conduction band. A carrier in a wide orbital is counted from its band edge there, and moves with it from r²SCAN to HSE06. The energy of so spread an electron depends on the cell. At its one k-point, the perfect crystal's lowest empty level lies 0.22 eV above the conduction-band bottom.", "These numbers aren't settled, and are only for information. With the Fermi level at the valence-band top, the formation energy came out at 1.24 eV or less at a charge of 0. A bound isn't a run's energy, but that of the next charge with a weakly bound carrier added.", "With the Fermi level less than 0.20 eV above the valence-band top its energy is below zero, so it would form until it had pushed the Fermi level back.", "The remaining notes are on the crystal's structure and ground state.", "In r²SCAN, a gap as narrow as this crystal's is often half the real one, or less."], "on_the_method": {"known_error": "This sort of defect wasn't checked systematically, but donors' levels deeper than 0.1 eV were 0.4 eV from measured ones on average, and anion vacancies' 0.6 eV; formation energies were 0.5 eV off for Schottky and Frenkel pairs, nearly all in halides, and a like calculation of neutral oxygen vacancies was 0.8 eV off."}}, "run_times": {"this_property": ["Our DFT code, r²SCAN single point (20 atoms, 32 k-points): 16 s on 4 vCPUs (Intel Xeon).", "Our DFT code, r²SCAN single point (20 atoms, 165 k-points): 17 s on 16 vCPUs (Intel Xeon).", "Our DFT code, HSE06 single point with band energies (20 atoms, 48 k-points, bands at 5 k-points): 94 s on 32 vCPUs (AMD EPYC).", "Our DFT code, r²SCAN single point with band energies (20 atoms, 64 k-points, bands at 4 k-points): 33 s on 4 vCPUs (Intel Xeon).", "Our DFT code, r²SCAN DFPT Γ-point phonons, permittivity and Born charges with their ground state (20 atoms, 60 k-points, further k-points of its own for the field's response): 5.7 min on 16 vCPUs (Intel Xeon).", "Our DFT code, r²SCAN DFPT Γ-point phonons with their ground state (20 atoms, 240 k-points): 4.7 min on 16 vCPUs (Intel Xeon).", "pydefect, finite-size charge corrections, 17 runs: 2 to 4 s each on 4 vCPUs, summing to 51 s.", "Its runs, timed or not, include those on the perfect crystal, and any on an element, but not those behind its hull of competing phases."]}}